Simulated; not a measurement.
{"formula": "BaCa2Ge4", "space_group": "Immm", "property": "optical response and colour of a metal", "method": {"name": "r²SCAN", "program": "dft", "known_error": "In our tests on 21 metals, its reflectance near 633 nm missed the measured one by 4 percentage points in the median, but by 19 to 28 in copper, TiN and AuAl₂, and in an earlier test by 38 in VN."}, "notes": ["The spectrum is that of independent particles, without local fields or spin–orbit coupling. The free electrons' damping isn't calculated, but taken as 0.1 eV. The transitions between bands are smeared by 0.1 eV, and their lifetimes, which would smooth peaks and dips, are left out.", "A reflectance is a flat surface's at normal incidence, and the colour is that of its mirror reflection in daylight. They and ε are means over polarisations. The film is free-standing and has that mean ε, and the sunlight is AM1.5G. The sphere is far smaller than the wavelength, and a value for a range is a mean over photon energy.", "The lowest plasmon is taken as the first energy at which ε₁ rises through zero with an ε₂ under 2, or under 5 if that zero is sharp. The strongest peak of energy loss can lie far higher. Over 8 eV ε₁ often grazes zero, so the plasmon can be many eV wide, and another zero could have counted. Its energy hasn't been tested against measurement."], "structure": {"cell": {"a": 4.118, "b": 4.748, "c": 18.721}, "sites": [["Ba", "2a", 0, 0, 0], ["Ca", "4j", 0.5, 0, 0.1828], ["Ge", "4i", 0, 0, 0.4253], ["Ge", "4j", 0.5, 0, 0.3451]], "relaxed_in": "r²SCAN", "starting_structure": "a calculated one from the Alexandria database"}, "values": {"unscreened_plasma_energy_of_free_electrons_eV": 3.55, "least_unscreened_plasma_energy_over_polarisations_eV": 2.37, "polarisation_of_plasmon_and_onset": "along a", "lowest_plasmon_eV": 12.57, "interband_onset_eV": null, "reflectance_percent": {"450 nm": 43, "550 nm": 38, "633 nm": 36, "650 nm": 34}, "permittivity_at_633_nm": {"ε1": 9.4, "ε2": 10}, "interband_ε2": {"0.5 eV": 13, "0.75 eV": 16, "1 eV": 12, "1.25 eV": 9.0, "1.5 eV": 8.1, "2 eV": 11, "3 eV": 12, "5 eV": 7.3}, "colour_CIELAB": {"L*": 69, "a*": -2, "b*": -5, "C*": 5}, "sunlight_absorbed_by_an_opaque_piece_percent": 57, "daylight_through_a_10_nm_film_percent": 34, "width_of_hyperbolic_range_eV": 0.11, "absorption_of_a_small_sphere_in_water_um2_per_um3": {"400 to 700 nm": 11, "700 to 1350 nm": 10}, "mean_interband_ε2_from_800_to_2500_nm": 12}, "ground_state": {"method": "r²SCAN", "program": "dft", "energy_above_hull_meV_per_atom": 41, "magnetic_order": "none"}, "notes_on_the_results": {"notes": ["The free electrons' plasma energy is 3.55 eV (5.0 along a, 2.6 along b and 2.4 along c). The plasmon is given for light polarised along a, where the crystal conducts best. That polarisation's ε₁ first rises through zero at 1.43 eV, but with an ε₂ of 5.5 that is too damped to count as a plasmon. The lowest zero that is sharp, or has little loss, is the plasmon at 12.57 eV. By axis, the lowest plasmons are: none under 8 eV (a zero at 1.43 eV is too damped) along a, 1.37 eV along b and none under 8 eV (a zero at 0.42 eV is too damped) along c.", "Up to 8 eV, the mean ε₂ of the transitions between bands has local peaks of 16 at 2.6 eV and 14 at 3.6 eV. For light polarised along a, the ε₂ of the transitions between bands is already over 1 at 0.3 eV, the lowest energy that is looked at, so no onset is given. A clear window, in which it stays under 1 just above the plasmon, is looked for only where the plasmon lies under 5 eV.", "At 633 nm, by axis, ε is 10 + 10i along a, 7.1 + 2.7i along b and 11 + 18i along c. Depending on the polarisation, it reflects 38% along a, 23% along b and 47% along c, a contrast of 24 points.", "Between 0.5 and 5 eV, a small sphere of it in water absorbs with its most prominent peak at 1.28 eV, where its cross-section for each volume is 20 μm² per μm³ and ε is −2.3 + 3.4i for the polarisation that absorbs most. By 5 eV that cross-section has risen further, to 68. The sphere's plasmon needs ε₁ near −3.5 and a small ε₂.", "From 1.02 eV to 1.13 eV the crystal is hyperbolic: ε₁ is negative for one polarisation and positive for another, and in both larger in size than ε₂. The loss matters least at 1.08 eV, where ε is −11 + 9.7i along a, −7.5 + 11i along b and 15 + 14i along c. Its lower end is set by the positive ε₁, and just beyond it ε is 13 + 13i along c. Its upper end is set by the negative ε₁, and just beyond it ε is −8.7 + 8.7i along a."]}, "run_times": {"this_property": ["r²SCAN single point with independent-particle optics (7 atoms, 392 k-points, 196-point k-mesh for the optics, 110 bands, k·p interpolation between the k-points): 74 s on 4 vCPUs (AMD EPYC)."]}}